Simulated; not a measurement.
{"formula": "Sr2Mg2Pt", "space_group": "C2/c", "property": "relaxed structure and formation energy", "method": {"name": "r²SCAN", "program": "our DFT code", "known_error": "On alloys and other crystals with few anions or none in our tests, it missed measured formation enthalpies by 0.05 eV per atom and volumes by 1.5% on average. Its competing phases and elements may have used any of our builds. Put on one zero, their energies agreed within 0.13 meV per atom in nine of ten, but about one magnetic run in fifty ended in another state."}, "notes": ["A learned potential took the relaxation's first steps, and DFT finished it. No distortion of lower symmetry was looked for, except any that an order of spins or orbitals brings, so the crystal may be unstable against one.", "The values with spin–orbit coupling rest on a further run, with no atom moved. All the others leave it out. In our tests on six compounds, our DFT code and VASP differed by 0.01 eV per atom on average in the coupling's effect on the formation energy.", "The hull is built from a list of measured and predicted phases of these elements, in the same method. Most of those were relaxed by a learned potential and then loosely by DFT, which in a few left the potential's cell as it was.", "In our tests the cohesive energies of 22 transition metals missed by 0.4 eV per atom on average, and a compound carries its elements' errors in proportion.", "The states at the Fermi level are averaged over about 0.1 eV.", "The formation energy is relative to fcc Sr (ferromagnetic in r²SCAN, unlike the real metal; the moments lower that metal by about 8 meV per Sr atom), hcp Mg and fcc Pt.", "Our list of phases has no other structure of this formula, so none was compared."], "values": {"formation_energy_eV_per_atom": -0.431, "energy_above_hull_meV_per_atom": 91, "cohesive_energy_eV_per_atom": 2.97, "band_gap_eV": 0.0, "states_at_fermi_level_per_eV_per_atom": 0.62, "unenhanced_sommerfeld_coefficient_mJ_per_K2_per_mol_of_atoms": 1.46, "density_g_per_cm3": 4.71, "volume_Å3_per_atom": 29.52, "magnetic_order": "none", "formation_energy_with_spin_orbit_eV_per_atom": -0.413, "band_gap_with_spin_orbit_eV": 0.0, "states_at_fermi_level_with_spin_orbit_per_eV_per_atom": 0.64, "dimensions_of_bonding": 3, "is_polar": false, "nearest_neighbours_Å": {"Mg–Pt": 2.69, "Sr–Pt": 3.18}, "neighbours": {"Sr": "2 Pt at 3.18 and 3.32 Å, 6 Mg at 3.51 to 3.72 Å and 3 Sr at 3.78 Å", "Mg": "2 Pt at 2.69 and 2.78 Å, 2 Mg at 2.84 and 3.47 Å and 6 Sr at 3.51 to 3.72 Å", "Pt": "4 Mg (2 at 2.69 and 2 at 2.78 Å) and 4 Sr (2 at 3.18 and 2 at 3.32 Å)"}, "lowest_mixture_of_other_formulas": [{"formula": "SrMg2Pt", "space_group": "Cmcm", "share_of_atoms": 0.667, "formation_energy_eV_per_atom": -0.644, "structure_is_by_analogy": true}, {"formula": "Sr6Pt", "space_group": "Pnma", "share_of_atoms": 0.233, "formation_energy_eV_per_atom": -0.349, "structure_is_from": "Alexandria"}, {"formula": "SrMg2", "space_group": "P6_3/mmc", "share_of_atoms": 0.1, "formation_energy_eV_per_atom": -0.111, "structure_is_from": "the Materials Project"}], "energy_above_that_mixture_meV_per_atom": 91}, "structure": {"cell": {"a": 12.556, "b": 6.756, "c": 7.265, "beta": 106.66}, "sites": [["Sr", "8f", 0.1468, 0.0779, 0.1318], ["Mg", "8f", 0.098, 0.4136, 0.4742], ["Pt", "4e", 0, 0.7169, 0.25]], "relaxed_in": "r²SCAN", "before_relaxation": {"source": "a calculated one from the Alexandria database", "space_group": "C2/c", "cell": {"a": 12.41, "b": 6.741, "c": 7.394, "beta": 106.62}, "sites": [["Sr", "8f", 0.1482, 0.0802, 0.132], ["Mg", "8f", 0.0987, 0.4093, 0.4728], ["Pt", "4e", 0, 0.718, 0.25]]}}, "notes_on_the_results": {"notes": ["The relaxation ended with a net 0.17 μB in its cell of 10 atoms, which counts as only a trace, so the final run had no spin."]}, "run_times": {"relaxation_and_ground_state": ["The learned potential PET-MAD, first guess at the structure, which DFT may not use (10 atoms): 12 s on 4 vCPUs (Intel Xeon).", "Our DFT code, r²SCAN single point, 2 runs (10 atoms): 12 s (120 k-points, light settings) and 26 s (48 k-points, spin-polarised) on 4 vCPUs (AMD EPYC).", "Our DFT code, r²SCAN single point, 2 runs (10 atoms): 10 s (120 k-points, spin-polarised, light settings) and 13 s (300 k-points) on 16 vCPUs (AMD EPYC).", "Our DFT code, r²SCAN relaxation, 2 runs (10 atoms, 135 k-points, spin-polarised, 4 steps): 30 to 32 s each on 16 vCPUs (AMD EPYC).", "Our DFT code, r²SCAN single point with band energies (10 atoms, 144 k-points, bands at 216 k-points): 14 s on 16 vCPUs (AMD EPYC).", "Our DFT code, r²SCAN single point with density of states (10 atoms, 75 k-points, 600-point k-mesh for the density of states): 12 s on 16 vCPUs (AMD EPYC).", "Our DFT code, r²SCAN+SOC single point with density of states (10 atoms, 75 k-points, 600-point k-mesh for the density of states): 49 s on 16 vCPUs (AMD EPYC).", "Together these used 46 vCPU-minutes."]}}